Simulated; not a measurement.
{"formula": "Li2PbMnF6", "space_group": "R3", "property": "Bader charges", "method": {"name": "r²SCAN+U (U = 1.7 eV on Mn), with Bader's analysis of the density", "program": "our DFT code", "known_error": "In our tests on over 100 crystals, our DFT code's and VASP's mean charges of an element differed by 0.01 e in the median, and by about 0.3 e at most, in perchlorates, where our DFT code's match a calculation with all the electrons."}, "notes": ["A Bader charge is not an oxidation state: in a salt it's usually smaller, and in an alloy it also counts how the atoms share the space.", "Our own script averages the atoms' charges, and gives any maximum of the density on a bond between two like atoms of a non-metal or metalloid to those atoms.", "The values leave out spin–orbit coupling.", "The remaining notes are on the crystal's structure and ground state.", "In our tests on five chlorides and bromides, the gap in r²SCAN with a U was up to 1.5 eV too narrow. We have tested no fluoride, whose gap may be several eV too narrow.", "With spin–orbit coupling a gap in r²SCAN+U is usually too narrow, so it needn't be nearer the real one than the gap without.", "r²SCAN+U can choose the wrong magnetic order, or give one to a crystal that really has none."], "caution": "The crystal's structure or ground state is in some doubt; see the notes after the results.", "structure": {"cell": {"a": 5.402, "c": 14.037}, "sites": [["Li", "3a", 0, 0, 0], ["Li", "3a", 0, 0, 0.4969], ["Pb", "3a", 0, 0, 0.2286], ["Mn", "3a", 0, 0, 0.7089], ["F", "9b", 0.0082, 0.3726, 0.7624], ["F", "9b", 0.0143, 0.5665, 0.2655]], "relaxed_in": "r²SCAN+U (U = 1.7 eV on Mn)", "starting_structure": "a calculated one from the Alexandria database"}, "values": {"mean_charges_e": {"Li": 0.92, "Pb": 1.61, "Mn": 1.64, "F": -0.85}, "mean_basin_volumes_Å3": {"Li": 2.9, "Pb": 19.7, "Mn": 10.8, "F": 13.6}}, "ground_state": {"method": "r²SCAN+U", "program": "our DFT code", "energy_above_hull_meV_per_atom": 43, "magnetic_order": "antiferromagnetic", "kind_of_order_is_decided_in_this_method": false}, "notes_on_the_results": {"notes": ["The remaining notes are on the crystal's structure and ground state.", "The magnetic order is undecided, since the lowest states are too close to rank with confidence.", "The gap depends on the order: in r²SCAN+U and on the same k-points, another state, with a net moment of 5.0 μB per formula unit, has a gap that is 0.11 eV narrower."]}, "run_times": {"this_property": ["Our DFT code, r²SCAN+U single point with Bader charges (20 atoms, 200 k-points, spin-polarised): 1.7 min on 16 vCPUs (Intel Xeon)."]}}